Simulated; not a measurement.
{"formula": "La5Tc2O12", "space_group": "C2/m", "property": "altermagnetism and spin splitting", "method": {"name": "r²SCAN", "program": "dft", "known_error": "Its classing of a given order agreed with a second analysis for all 137 antiferromagnets in our tests, so it is as sure as the calculated order and structure."}, "notes": ["In the calculated order, spins are opposed in all of the Tc–Tc pairs at 2.60 Å and in none at 3.26 Å. The real crystal's pattern can be another.", "The remaining notes are on the crystal's structure and ground state.", "r²SCAN can choose the wrong magnetic order, or give one to a crystal that really has none."], "caution": "The crystal's structure or ground state is in some doubt; see the notes after the results.", "structure": {"cell": {"a": 13.032, "b": 5.869, "c": 7.917, "beta": 107.72}, "sites": [["La", "2a", 0, 0, 0], ["La", "4i", 0.3097, 0, 0.1458], ["La", "4i", 0.3127, 0, 0.6674], ["Tc", "4h", 0, 0.2219, 0.5], ["O", "4i", 0.001, 0, 0.6897], ["O", "4i", 0.4995, 0, 0.3377], ["O", "8j", 0.156, 0.2504, 0.0787], ["O", "8j", 0.1565, 0.2479, 0.5767]], "relaxed_in": "r²SCAN", "starting_structure": "a calculated one from the Open Quantum Materials Database"}, "values": {"is_altermagnet": false, "largest_spin_moment_within_a_sphere_μB": 1.01}, "ground_state": {"method": "r²SCAN", "program": "dft", "energy_above_hull_meV_per_atom": 0, "magnetic_order": "antiferromagnetic"}, "notes_on_the_results": {"notes": ["It isn't an altermagnet, since a translation takes one spin's atoms to the other's, which makes the two spins' bands the same at every k-point. None of the orders that were searched is one.", "The remaining notes are on the crystal's structure and ground state.", "Without a U, the gap in r²SCAN of a compound with moments on an open d shell can be several times too narrow."]}}